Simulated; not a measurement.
{"formula": "BaTe", "space_group": "Fm-3m", "property": "relaxed structure and ground state", "method": {"name": "vdW-DF2", "program": "VASP 6.6.1", "in_general": "The crystal is relaxed with density functional theory in VASP, a plane-wave PAW code, using vdW-DF2, a nonlocal van der Waals functional, with spin. DFT starts from a learned potential's guess (PET-MAD or PET-OMat) where that lies near the starting structure, and from the starting structure too where the guess goes far. A few collinear magnetic orders are tried wherever a moment survives, and the relaxation keeps the starting symmetry unless such an order lowers it. All this is at 0 K, for perfectly ordered crystals, without zero-point energy, spin–orbit coupling or a Hubbard U. VASP gives the energies, forces and stresses, and our own optimiser moves the atoms and the cell, with the stress corrected for the finite cutoff.", "caveats": ["Spin–orbit coupling, which is left out, may narrow this gap. In our tests on 257 tellurides, pooled over methods from PBE and r²SCAN to hybrids and G₀W₀, it took 0.2 eV off the gap in the median, and up to 0.6."]}, "structure": {"cell": {"a": 7.211}, "sites": [["Ba", "4a", 0, 0, 0], ["Te", "4b", 0.5, 0.5, 0.5]], "relaxed_in": "vdW-DF2", "starting_structure": "a measured one from the Crystallography Open Database", "before_relaxation": {"space_group": "Fm-3m", "cell": {"a": 6.986}, "sites": [["Ba", "4a", 0, 0, 0], ["Te", "4b", 0.5, 0.5, 0.5]]}}, "values": {"volume_Å3_per_atom": 46.88, "density_g_per_cm3": 4.69, "formation_energy_eV_per_atom": -1.934, "band_gap_eV": 1.72, "least_direct_gap_eV": 2.07, "magnetic_order": "none"}, "measured": ["Measured at an unlisted temperature: a = 6.986 Å (Wyckoff, Crystal Structures, volume 1, 1963; COD 9008602). The relaxed volume is 10.0% larger."], "notes_on_the_results": {"notes": ["Relaxed BaTe: space group Fm-3m, 2 atoms in the primitive cell, 46.88 Å³ per atom, 4.69 g/cm³", "Neighbours: Ba has 6 Te at 3.61 Å [BaTe₆ octahedron]. Te has 6 Ba at 3.61 Å.", "Formation energy: −1.934 eV per atom, from bcc Ba (space group Im-3m) and trigonal Te (space group P3_121).", "Magnetism: no moments survive from a start with parallel spins.", "Band gap (vdW-DF2): 1.72 eV, indirect, from Γ to X. The least direct gap is 2.07 eV, at X. Spin–orbit coupling, which is left out, may narrow this gap. In our tests on 257 tellurides, pooled over methods from PBE and r²SCAN to hybrids and G₀W₀, it took 0.2 eV off the gap in the median, and up to 0.6."]}, "run_times": {"this_calculation": ["VASP, vdW-DF2 single point (2 atoms, 4×4×4 k-mesh, spin-polarised, light settings): 13 s on 16 vCPUs (AMD EPYC).", "The learned potential PET-OMat, finite-difference Hessian to precondition DFT's relaxation, 2 runs (2 atoms): 7 to 9 s each on 4 vCPUs (AMD EPYC).", "VASP, vdW-DF2 relaxation, 2 runs (2 atoms, 3 steps): 29 s (4×4×4 k-mesh) and 39 s (6×6×6 k-mesh) on 16 vCPUs (AMD EPYC).", "VASP, vdW-DF2 single point with band energies (2 atoms, 5×5×5 k-mesh, bands at 34 k-points): 23 s on 16 vCPUs (Intel Xeon).", "Together these used 29 vCPU-minutes."]}}